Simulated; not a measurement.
{"formula": "C14H8N4S6", "space_group": "P-1", "property": "orbital make-up of the electronic states", "method": {"name": "r²SCAN+rVV10, with Löwdin's projections of the states", "program": "our DFT code", "known_error": "In our tests on 61 crystals, our DFT code and VASP agreed within 0.05 eV on a centre and 1 point on a share nine times in ten, but another choice of orbitals often changes a share by 10 to 60% of itself, and typically moves a centre by 0.1 eV, or by 0.3 for an early metal's d and 0.7 for a metal's p."}, "notes": ["Our DFT code projects the states on free atoms' orbitals, made orthogonal by Löwdin's method, and our own script averages over energy, so counts and shares are approximate.", "A shell's centre is the mean energy of the middle 80% of its filled states, over all its element's atoms, and its marks are the means around their 10% and 90% points. Its count includes its share of the bonds, so a formally empty shell has one too.", "What a shell has below the lowest energy that is counted, as in the 2s bands of N, O and F, is left out, so its count can be short.", "Energies are from the valence-band top, and states are counted down to −12 eV. A shell may have gaps between its marks, so its centre is a mean and needn't be a level. Weight in a distant band can pull a mark far out, and the centre too.", "The shares of the highest filled and the lowest empty state are means over any states that are degenerate with them. Those within 0.3 eV can differ, since a flatter band nearby can outweigh that state.", "The rest of the states lies in shells that aren't named, such as most elements' outer s, or in no orbital, as between the atoms."], "caution": "The crystal's structure or ground state is in some doubt; see the notes after the results.", "structure": {"cell": {"a": 7.166, "b": 8.2, "c": 15.253, "alpha": 82.57, "beta": 77.01, "gamma": 73.09}, "sites": [["C", "2i", 0.0134, 0.2493, 0.0071], ["C", "2i", 0.0167, 0.9378, 0.2124], ["C", "2i", 0.0453, 0.8544, 0.1334], ["C", "2i", 0.0955, 0.2708, 0.0749], ["C", "2i", 0.1577, 0.3708, 0.2179], ["C", "2i", 0.1383, 0.4286, 0.6597], ["C", "2i", 0.1775, 0.6402, 0.5307], ["C", "2i", 0.2224, 0.7446, 0.0976], ["C", "2i", 0.2472, 0.561, 0.6124], ["C", "2i", 0.3179, 0.0568, 0.3905], ["C", "2i", 0.3293, 0.2533, 0.1856], ["C", "2i", 0.3698, 0.1586, 0.4473], ["C", "2i", 0.3888, 0.701, 0.1388], ["C", "2i", 0.4854, 0.0048, 0.309], ["H", "2i", 0.1555, 0.331, 0.6141], ["H", "2i", 0.1794, 0.1285, 0.3693], ["H", "2i", 0.2017, 0.3669, 0.7184], ["H", "2i", 0.2296, 0.6617, 0.6566], ["H", "2i", 0.2904, 0.9419, 0.43], ["H", "2i", 0.4066, 0.4981, 0.5946], ["H", "2i", 0.3748, 0.0602, 0.6691], ["H", "2i", 0.4498, 0.9192, 0.2702], ["N", "2i", 0.0099, 0.9914, 0.723], ["N", "2i", 0.1167, 0.7036, 0.467], ["N", "2i", 0.4203, 0.2372, 0.4905], ["N", "2i", 0.4767, 0.3363, 0.8254], ["S", "2i", 0.0358, 0.5889, 0.8411], ["S", "2i", 0.1296, 0.491, 0.3084], ["S", "2i", 0.1518, 0.1121, 0.9214], ["S", "2i", 0.2365, 0.6503, 0], ["S", "2i", 0.3406, 0.1652, 0.0845], ["S", "2i", 0.4604, 0.8142, 0.7658]], "relaxed_in": "r²SCAN+rVV10", "starting_structure": "a measured one from the Crystallography Open Database"}, "values": {"filled_shells": {"C 2p": {"electrons_per_atom": 2.5, "centre_eV": -6.35, "lower_mark_eV": -9.9, "upper_mark_eV": -3.3}, "H 1s": {"electrons_per_atom": 0.6, "centre_eV": -6.47, "lower_mark_eV": -9.3, "upper_mark_eV": -3.8}, "N 2p": {"electrons_per_atom": 3.5, "centre_eV": -4.69, "lower_mark_eV": -6.1, "upper_mark_eV": -3.5}, "S 3p": {"electrons_per_atom": 3.8, "centre_eV": -4.73, "lower_mark_eV": -8.5, "upper_mark_eV": -1.5}}, "shares_within_0.3_eV_of_the_valence_band_top_percent": {"S 3p": 59, "C 2p": 36, "N 2p": 2, "the rest": 3}, "shares_within_0.3_eV_of_the_conduction_band_bottom_percent": {"C 2p": 53, "N 2p": 28, "S 3p": 15, "the rest": 5}, "shares_of_the_highest_filled_state_percent": {"S 3p": 58, "C 2p": 36, "N 2p": 2, "the rest": 3}, "shares_of_the_lowest_empty_state_percent": {"C 2p": 54, "N 2p": 28, "S 3p": 13, "the rest": 4}}, "ground_state": {"method": "r²SCAN+rVV10", "program": "our DFT code", "energy_above_hull_meV_per_atom": 364, "magnetic_order": "none"}, "notes_on_the_results": {"notes": ["The remaining notes are on the crystal's structure and ground state.", "Its volume ends 6% smaller than in the measured structure from which it began. The calculation leaves out thermal and zero-point expansion.", "In our tests on crystals of molecules, so narrow a gap in r²SCAN+rVV10 was typically 25 to 40% narrower than HSE06's, which may itself be too narrow."]}, "run_times": {"this_property": ["Our DFT code, r²SCAN+rVV10 single point with density of states (64 atoms, 60 k-points, 252-point k-mesh for the density of states): 3.0 min on 16 vCPUs (AMD EPYC)."]}}